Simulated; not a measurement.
{"formula": "NiPtO4", "space_group": "Cmmm", "property": "electric field gradients and quadrupole couplings", "method": {"name": "r²SCAN+U (U = 2.4 eV on Ni)", "program": "our DFT code", "known_error": "These runs use our DFT code's usual PAW data, as the ground state did."}, "notes": ["The gradients are for atoms at rest. Vzz is the tensor's principal value of largest size. A coupling is the size of eQVzz/h, for the isotope's tabulated quadrupole moment Q (Stone, IAEA, INDC(NDS)-0833, 2021). A site's number counts its element's sites in the structure's order.", "Spin–orbit coupling is left out, which can move the gradients at and beside Pt. In our tests it moved some heavy elements' by next to nothing, and Bi's in Bi₂Se₃ by over half.", "The gradients are those of the magnetic state, whose order, uneven filling of the orbitals or slight distortion can give a site a gradient or an asymmetry that the structure's symmetry forbids. Where it makes a site's atoms differ, the largest is given. An NQR line leaves out the hyperfine field of that order, which would split it.", "The remaining notes are on the crystal's structure and ground state.", "The magnetic orders were compared without spin–orbit coupling, which is strong on Pt, and can change which is lowest.", "r²SCAN+U can choose the wrong magnetic order, or give one to a crystal that really has none."], "caution": "Some of these results are doubtful; see the notes after them.", "values": {"sites": {"Ni": {"Vzz_1e21_V_per_m2": -0.86, "asymmetry": 0.24, "isotope": "61Ni", "quadrupole_coupling_size_MHz": 3.36, "highest_NQR_line_MHz": 1.7}, "Pt": {"Vzz_1e21_V_per_m2": null}, "O1": {"Vzz_1e21_V_per_m2": -6.35, "asymmetry": 0.83, "Vzz_axis": "along b", "isotope": "17O", "quadrupole_coupling_size_MHz": 3.93, "highest_NQR_line_MHz": 1.07}, "O2": {"Vzz_1e21_V_per_m2": -12.7, "asymmetry": 0.39, "Vzz_axis": "along a", "isotope": "17O", "quadrupole_coupling_size_MHz": 7.88, "highest_NQR_line_MHz": 2.3}}}, "structure": {"cell": {"a": 6.256, "b": 6.513, "c": 3.072}, "sites": [["Ni", "2a", 0, 0, 0], ["Pt", "2c", 0.5, 0, 0.5], ["O", "4h", 0.1961, 0, 0.5], ["O", "4i", 0, 0.3091, 0]], "relaxed_in": "r²SCAN+U (U = 2.4 eV on Ni)", "starting_structure": "a calculated one from the Open Quantum Materials Database"}, "ground_state": {"method": "r²SCAN+U", "program": "our DFT code", "energy_above_hull_meV_per_atom": 40, "magnetic_order": "antiferromagnetic"}, "notes_on_the_results": {"notes": ["In 10²¹ V/m², Vzz comes out as +13.5 (asymmetry 0.13) at Pt. That isn't given as a value, since it's what is left of large parts that cancel, on which our codes have disagreed.", "By Löwdin's projections in our DFT code, O1's p orbital along the axis of Vzz holds 1.70 electrons, and the two across it 1.60 each on average; O2's p orbital along the axis of Vzz holds 1.80 electrons, and the two across it 1.54 each on average. These counts move charge from anions to cations, so they compare only between sites with like neighbours, and to about 0.03 electron. In our tests such counts followed large changes of a gradient, but not always those of about 10%.", "The gradient at Ni is less sure than the known error says. In our repeats of gradients over 0.3 × 10²¹ V/m² that passed our other checks, our DFT code's and VASP's sizes differed by over a quarter at 17 of 48 sites of Ni, against 4% of the sites of most other elements.", "At Ni, a coarser mesh of k-points may change the gradient by up to a quarter, or by 0.04 × 10²¹ V/m² where it is small.", "Where the asymmetry is near 1, Vzz's sign and axis say little.", "The remaining notes are on the crystal's structure and ground state.", "The electrons with a U may settle in several states, and this is the lowest that a search found in this cell.", "The crystal comes out as a metal with its U, which suits insulators: a U favours moments, and an order of charges or orbitals that would open a gap can be missed."]}, "run_times": {"this_property": ["Our DFT code, r²SCAN+U single point with electric field gradients (12 atoms, 1,470 k-points, spin-polarised): 49 s on 16 vCPUs (Intel Xeon).", "Our DFT code, r²SCAN+U single point with electric field gradients on a coarser k-mesh as a check (12 atoms, 720 k-points, spin-polarised): 33 s on 4 vCPUs (Intel Xeon).", "Our DFT code, r²SCAN+U single point (12 atoms, 300 k-points, spin-polarised): 26 s on 4 vCPUs (AMD EPYC).", "Together these used 17 vCPU-minutes."]}}